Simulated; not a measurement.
{"formula": "Sc9Zr4Al11", "space_group": "Cmmm", "property": "relaxed structure and formation energy", "method": {"name": "r²SCAN", "program": "dft", "known_error": "On alloys and other crystals with few anions or none in our tests, it missed measured formation enthalpies by 0.05 eV per atom and volumes by 1.5% on average. Its competing phases and elements may have used any of our builds. Put on one zero, their energies agreed within 0.13 meV per atom in nine of ten, but about one magnetic run in fifty ended in another state."}, "notes": ["A learned potential took the relaxation's first steps, and DFT finished it. No distortion of lower symmetry was looked for, except any that an order of spins or orbitals brings, so the crystal may be unstable against one.", "The hull is built from a list of measured and predicted phases of these elements, in the same method. Most of those were relaxed by a learned potential and then loosely by DFT, which in a few left the potential's cell as it was.", "In our tests the cohesive energies of 22 transition metals missed by 0.4 eV per atom on average, and a compound carries its elements' errors in proportion.", "The states at the Fermi level are averaged over about 0.1 eV.", "A label such as Sc1 counts that element's sites, in the structure's order.", "The formation energy is relative to hcp Sc (ferromagnetic in r²SCAN, unlike the real metal; the moments lower that metal by about 40 meV per Sc atom), ω-Zr (lower in r²SCAN than its usual form) and fcc Al.", "Our list of phases has no other structure of this formula, so none was compared."], "caution": "Some of these results are doubtful; see the notes after them.", "structure": {"cell": {"a": 16.821, "b": 18.515, "c": 3.044}, "sites": [["Sc", "2a", 0, 0, 0], ["Sc", "8p", 0.1195, 0.4124, 0], ["Sc", "8p", 0.1197, 0.2428, 0], ["Zr", "8p", 0.1491, 0.0831, 0], ["Al", "2c", 0.5, 0, 0.5], ["Al", "4h", 0.2642, 0, 0.5], ["Al", "4j", 0, 0.1422, 0.5], ["Al", "4j", 0, 0.3301, 0.5], ["Al", "8q", 0.2437, 0.3254, 0.5]], "relaxed_in": "r²SCAN", "before_relaxation": {"source": "a calculated one from the Alexandria database", "space_group": "Cmmm", "cell": {"a": 16.548, "b": 18.71, "c": 3.075}, "sites": [["Sc", "2a", 0, 0, 0], ["Sc", "8p", 0.1177, 0.4113, 0], ["Sc", "8p", 0.1186, 0.2406, 0], ["Zr", "8p", 0.1524, 0.0824, 0], ["Al", "2c", 0.5, 0, 0.5], ["Al", "4h", 0.2682, 0, 0.5], ["Al", "4j", 0, 0.1392, 0.5], ["Al", "4j", 0, 0.3282, 0.5], ["Al", "8q", 0.242, 0.3244, 0.5]]}}, "values": {"formation_energy_eV_per_atom": -0.392, "energy_above_hull_meV_per_atom": 84, "cohesive_energy_eV_per_atom": 4.5, "band_gap_eV": 0.0, "states_at_fermi_level_per_eV_per_atom": 0.58, "unenhanced_sommerfeld_coefficient_mJ_per_K2_per_mol_of_atoms": 1.37, "density_g_per_cm3": 3.74, "volume_Å3_per_atom": 19.75, "magnetic_order": "ferrimagnetic", "kind_of_order_is_decided_in_this_method": false, "net_moment_μB_per_formula_unit": 0.7, "dimensions_of_bonding": 3, "is_polar": false, "nearest_neighbours_Å": {"Al–Al": 2.8, "Zr–Al": 2.9, "Sc–Zr": 2.94, "Sc–Al": 2.95}, "neighbours": {"Sc1": "4 Zr at 2.94 Å, 4 Al at 3.04 Å and 2 Sc at 3.04 Å", "Sc2": "8 Al at 2.95 to 3.04 Å and 4 Sc (2 at 3.04, 1 at 3.14 and 1 at 3.24 Å) [cuboctahedron]", "Sc3": "8 Al (4 at 3.00, 2 at 3.03 and 2 at 3.14 Å), 1 Zr at 3.00 Å and 3 Sc (2 at 3.04 and 1 at 3.14 Å) [cuboctahedron]", "Zr": "6 Al (4 at 2.90 and 2 at 3.13 Å), 2 Sc at 2.94 and 3.00 Å and 3 Zr (2 at 3.04 and 1 at 3.08 Å)", "Al1": "8 Sc at 3.00 Å and 4 Al (2 at 3.04 and 2 at 3.15 Å) [cuboctahedron]", "Al2": "4 Zr at 2.90 Å, 4 Sc at 2.96 Å and 4 Al (2 at 3.04 and 2 at 3.23 Å) [cuboctahedron]", "Al3": "6 Sc (2 at 3.04 and 4 at 3.14 Å), 2 Al at 3.04 Å and 4 Zr at 3.13 Å", "Al4": "8 Sc (4 at 2.95 and 4 at 3.00 Å) and 3 Al (2 at 3.04 and 1 at 3.15 Å)", "Al5": "4 Al (1 at 2.80, 2 at 3.04 and 1 at 3.23 Å), 2 Zr at 2.90 Å and 6 Sc (2 at 3.00, 2 at 3.03 and 2 at 3.04 Å) [cuboctahedron]"}, "lowest_mixture_of_other_formulas": [{"formula": "ScAl", "space_group": "Pbam", "share_of_atoms": 0.583, "formation_energy_eV_per_atom": -0.479, "structure_is_from": "OQMD"}, {"formula": "Zr4Al3", "space_group": "P6/mmm", "share_of_atoms": 0.292, "formation_energy_eV_per_atom": -0.512, "structure_is_from": "the Materials Project"}, {"formula": "Sc2Al", "space_group": "P6_3/mmc", "share_of_atoms": 0.125, "formation_energy_eV_per_atom": -0.376, "structure_is_from": "the Materials Project"}], "energy_above_that_mixture_meV_per_atom": 84}, "notes_on_the_results": {"notes": ["The magnetic order is undecided, since the lowest states are too close to rank with confidence. DFT often gives a metal weak moments that the real one lacks, so this one's may not be real."]}, "run_times": {"relaxation_and_ground_state": ["The learned potential PET-MAD, first guess at the structure, which DFT may not use (24 atoms): 15 s on 4 vCPUs (AMD EPYC).", "r²SCAN single point (24 atoms, 20 k-points, spin-polarised): 44 s on 4 vCPUs (AMD EPYC).", "r²SCAN single point, 19 runs: from 7 s (24 atoms, 80 k-points, light settings) to 4.6 min (24 atoms, 80 k-points, spin-polarised, light settings) on 16 vCPUs, summing to 15 min.", "r²SCAN relaxation, 3 runs (24 atoms, spin-polarised): from 51 s (96 k-points, 6 steps) to 1.9 min (180 k-points, 5 steps) on 16 vCPUs (AMD EPYC), summing to 3.9 min.", "r²SCAN single point with band energies (24 atoms, 180 k-points, bands at 99 k-points, spin-polarised): 1.9 min on 16 vCPUs (AMD EPYC).", "Together these used 5.6 vCPU-hours."]}}